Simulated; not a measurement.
{"subject": "A step of wet etching: the Si–O bond of SiF₃–OSi(NH₂)₃, attacked in water by F⁻, with 3 further water molecules", "context": "The cluster is a free molecule that stands for one site of silicon oxynitride, with no lattice to hold it. The etchant is met in ammonium fluoride and buffered HF. Clusters and etchants are crossed systematically, so this needn't be a workable etch, and one step's rate isn't a film's etch rate.", "cluster_smiles": "N[Si](N)(N)[O:2][Si:1](F)(F)F", "etchant_smiles": "[F-:3]", "numbered_atoms": "1 is the centre, 2 leaves it, and 3 or an atom like it attacks. Protons on N, O, S and halogens are free to move, so the names are of the starting forms.", "total_charge": -1, "method": {"search": "A learned potential (OrbMol-v2), with a correction for the solvent that we fitted to DFT, searched at random for the complexes, intermediates and saddles, with protons passing directly or by way of the other molecules. It kept only paths on which the named etchant breaks the named bond, though a water may bind the centre too, and which leave the cluster's other bonds whole. So an attack by another of the molecules, on another bond or on a capping group may be faster. Most of that search ran on a quicker network that we taught to copy the potential, which then refined the lowest. All structures are closed shells, so no path by way of radicals, or of the solid's own electrons and holes, was searched.", "structures_and_vibrations": "B3LYP-D4 in PySCF, in a C-PCM continuum of water with SMD's radii (but at least 2 Å for metals), then converged the lowest candidates, followed each saddle downhill to both its ends by relaxations in short steps, and gave the vibrations, by differences of its forces. Its basis is def2-SVP on H to F, and def2-TZVP on heavier atoms without the main groups' f functions, with diffuse functions on N, chalcogens and halogens. Every structure, vibration and energy here is from DFT or beyond. ", "energies": "Final energies are single points by PySCF, in the def2-TZVPD basis with density fitting, in SMD's continuum of water at 25 °C, with SMD18's radii for Br and I and at least 2 Å for each metal. Elements past Kr have def2's scalar-relativistic core potentials, and there is no other relativity, no spin–orbit coupling and no counterpoise correction. The second continuum is C-PCM, with 1.2 times the van der Waals radii (1.32 Å for H, and at least 2.4 Å for metals) and no surface tensions. The values in a vacuum are on the same structures. There most ions with two or more negative charges don't bind their last electrons, which only the basis holds in. CCSD(T) is a composite estimate of its basis limit in a vacuum, with ωB97M-V's solvation energy added: Hartree–Fock in quadruple zeta, MP2's correlation extrapolated from triple and quadruple zeta (both by PySCF), and Psi4's DLPNO-CCSD(T) less its local MP2 in triple zeta, with its normal cut-offs, but for a tight one on pairs and looser ones on triples. The bases are jun-cc-pV(n+d)Z for H, B to F and Al to Cl, cc-pwCVnZ for the d block, and aug-cc-pwCVnZ less its highest diffuse shell for the heavier p block, with core potentials from Cu on. The d block's outer cores and the heavier p block's d shells are correlated, and other cores are frozen. On 14 small reactions of ours, the local approximation was 0.014 eV (0.6% of their mean size) from canonical CCSD(T) on average, and at most 0.04 eV (3%), and bound every complex a little too weakly.", "charges_and_bond_orders": "Charges, Wiberg's bond orders (both in intrinsic atomic orbitals) and frontier levels are ωB97M-V's in SMD. Atoms are numbered by their lines in that point's own structure, and angles are in degrees.", "free_energies": "A free energy adds to each method's energy the zero-point and thermal terms of a rigid rotor and harmonic oscillator, with Grimme's free-rotor entropy for soft modes, at 1 mol/L. Each state is the lowest arrangement that was found for it, with no symmetry number or entropy of conformers, so values are for one bond. Changes of conformer and of hydrogen bonds, the moves of protons away from an intermediate's centre or within the reactants' and products' complexes, and a metal's uptake of water are all taken to be fast.", "barriers_and_rates": "The barrier is the largest rise in free energy along the path, from the separate reactants, their complex, or any intermediate that is reached before that rise's top. B3LYP-D4, with estimated thermal terms, judges which minima off the path are so reached. But where such a minimum seemed deep enough to raise the barrier, and its way in lay within about 30 kJ/mol of that top, ωB97M-V at 25 °C settles it for all methods. Every method's barrier is along the path that is lowest by ωB97M-V, which needn't be its own lowest. Rates are Eyring's, with no tunnelling or recrossing. The continuum is that of pure water at 25 °C at every temperature, which is a rough stand-in for a hot or concentrated bath, and its own entropy is counted in the energy. Bringing molecules together costs a gas's entropy here, so a barrier from the separate reactants probably grows too fast with temperature, by roughly 15 kJ/mol in 100 K, and these rates give no reliable activation energy."}, "known_errors": "These calculations missed their check against measurements, in every method. On 31 measured rates of molecules in water, ωB97M-V's barriers are 13 kJ/mol (17%) off on average, which is over a hundredfold in rate. It orders 49 of 53 clearly different pairs of molecules' rates rightly, but its differences are about as far off as the measured ones are large. Against 19 etch rates of Si, Ge and their compounds, each taken as one site's barrier, it's 27 kJ/mol (30%) off, and orders only 16 of 21 clear pairs rightly, so it doesn't predict selectivities. Its 22 activation energies are 30 kJ/mol (51%) too low on average. No molecule tested an oxidation, fluoride's attack on Si, or any bond of Si or Ge but Si–O, and nothing tested HfO₂, ZrO₂, a low-k film or any III–V compound but AlN. For Si–O bonds, ωB97M-V's barriers are 13 kJ/mol (19%) too high on average for four methylsiloxanes with H₃O⁺ and OH⁻, but 30 (30%) too low against six etch rates of silica. In our own tests, three new searches in place of the one, with an earlier and less thorough way of following them up, moved 102 barriers by 4 kJ/mol (6%) on average, 13 of them by over 10, and by at most 26. Converging and vibrating the structures again in a triple-zeta basis on every atom moved 21 smaller cases' barriers by 1.2 kJ/mol (1.4%) on average, and by at most 4. The forces leave out the grid's response. Adding it, on a finer grid, moved 34 structures' free energies by 0.3 kJ/mol on average (0.4% of a typical barrier), and by at most 3.", "separate_reactants": {"about": "The zero of every level is the cluster alone at 1 mol/L, and the etchant together with its waters at 1 mol/L, each in the continuum.", "cluster": {"centre": "Si6", "centre's_charge": 2.14, "centre's_neighbours": [{"atoms": "Si6–O5", "group": "O(Si), which leaves", "length_ang": 1.574, "bond_order": 0.83, "charge": -1.02, "hydrogen_bonds_accepted": 0}, {"atoms": "Si6–F7", "group": "F", "length_ang": 1.587, "bond_order": 0.66, "charge": -0.57, "hydrogen_bonds_accepted": 0, "angle_from_the_leaving_atom": 111}, {"atoms": "Si6–F8", "group": "F", "length_ang": 1.589, "bond_order": 0.65, "charge": -0.57, "hydrogen_bonds_accepted": 0, "angle_from_the_leaving_atom": 113}, {"atoms": "Si6–F9", "group": "F", "length_ang": 1.588, "bond_order": 0.66, "charge": -0.57, "hydrogen_bonds_accepted": 0, "angle_from_the_leaving_atom": 113}], "highest_filled_eV": -9.486, "lowest_empty_eV": 0.623}, "etchant_with_its_waters": {"molecules": "F⁻ + 3 H₂O", "highest_filled_eV": -11.043, "imaginary_modes_counted_as_real_per_cm": ["44i"]}}, "mechanism": "associative: the centre takes a new group, and the bond breaks afterwards", "lowest_path_found": [{"point": "the reactants' complex", "molecules": "Si₂H₆N₃OF₃ + F⁻ + 3 H₂O", "free_energy_at_25_C_kJ_per_mol": {"ωB97M-V": 37.6, "PBE0-D3(BJ)": 34.8, "r²SCAN-D4": 30.2, "LC-ωPBE-D3(BJ)": 41.6, "ωB97M-V in C-PCM": 39.8}, "energy_without_thermal_terms_by_ωB97M-V_kJ_per_mol": -37.4, "centre": "Si6", "centre's_charge": 2.13, "centre's_neighbours": [{"atoms": "Si6–O5", "group": "O(Si), which leaves", "length_ang": 1.567, "bond_order": 0.82, "charge": -1.01, "hydrogen_bonds_accepted": 0}, {"atoms": "Si6–F7", "group": "F", "length_ang": 1.586, "bond_order": 0.66, "charge": -0.57, "hydrogen_bonds_accepted": 0, "angle_from_the_leaving_atom": 115}, {"atoms": "Si6–F8", "group": "F", "length_ang": 1.587, "bond_order": 0.65, "charge": -0.57, "hydrogen_bonds_accepted": 0, "angle_from_the_leaving_atom": 114}, {"atoms": "Si6–F9", "group": "F", "length_ang": 1.593, "bond_order": 0.65, "charge": -0.58, "hydrogen_bonds_accepted": 0, "angle_from_the_leaving_atom": 110}]}, {"point": "held point 1", "what": "No lower saddle was found for this part, in which Si6–F10 forms. In its place this is the structure relaxed with Si6–F10 held apart, from which DFT falls to the bonded side when it's let go.", "force_left_on_that_bond_eV_per_ang": 0.03, "free_energy_at_25_C_kJ_per_mol": {"ωB97M-V": 34.3, "PBE0-D3(BJ)": 31.6, "r²SCAN-D4": 26.7, "LC-ωPBE-D3(BJ)": 36.1, "ωB97M-V in C-PCM": 42.4}, "energy_without_thermal_terms_by_ωB97M-V_kJ_per_mol": -37.9, "note": "By ωB97M-V, with the thermal terms, it lies under a neighbouring minimum, and so is no barrier from that side.", "centre": "Si6", "centre's_charge": 2.13, "centre's_neighbours": [{"atoms": "Si6–O5", "group": "O(Si), which leaves", "length_ang": 1.568, "bond_order": 0.82, "charge": -1.01, "hydrogen_bonds_accepted": 0}, {"atoms": "Si6–F7", "group": "F", "length_ang": 1.586, "bond_order": 0.66, "charge": -0.57, "hydrogen_bonds_accepted": 0, "angle_from_the_leaving_atom": 114}, {"atoms": "Si6–F8", "group": "F", "length_ang": 1.585, "bond_order": 0.66, "charge": -0.56, "hydrogen_bonds_accepted": 0, "angle_from_the_leaving_atom": 113}, {"atoms": "Si6–F9", "group": "F", "length_ang": 1.593, "bond_order": 0.65, "charge": -0.57, "hydrogen_bonds_accepted": 0, "angle_from_the_leaving_atom": 111}, {"atoms": "Si6–F10", "group": "F", "length_ang": 3.279, "bond_order": 0, "charge": -0.7, "hydrogen_bonds_accepted": 3, "angle_from_the_leaving_atom": 80}]}, {"point": "intermediate 1", "what": "an adduct", "molecules": "Si₂H₆N₃OF₄⁻ + 3 H₂O", "free_energy_at_25_C_kJ_per_mol": {"ωB97M-V": -23.7, "PBE0-D3(BJ)": -22.7, "r²SCAN-D4": -27.4, "LC-ωPBE-D3(BJ)": -19.8, "ωB97M-V in C-PCM": -21.4}, "energy_without_thermal_terms_by_ωB97M-V_kJ_per_mol": -104.8, "centre": "Si6", "centre's_charge": 2.04, "centre's_neighbours": [{"atoms": "Si6–O5", "group": "O(Si), which leaves", "length_ang": 1.633, "bond_order": 0.71, "charge": -1.02, "hydrogen_bonds_accepted": 0}, {"atoms": "Si6–F7", "group": "F", "length_ang": 1.709, "bond_order": 0.5, "charge": -0.62, "hydrogen_bonds_accepted": 1, "angle_from_the_leaving_atom": 94}, {"atoms": "Si6–F8", "group": "F", "length_ang": 1.636, "bond_order": 0.6, "charge": -0.6, "hydrogen_bonds_accepted": 0, "angle_from_the_leaving_atom": 119}, {"atoms": "Si6–F9", "group": "F", "length_ang": 1.708, "bond_order": 0.5, "charge": -0.62, "hydrogen_bonds_accepted": 1, "angle_from_the_leaving_atom": 92}, {"atoms": "Si6–F10", "group": "F", "length_ang": 1.638, "bond_order": 0.59, "charge": -0.6, "hydrogen_bonds_accepted": 0, "angle_from_the_leaving_atom": 120}]}, {"point": "saddle 1", "what": "Between the two ends of its descents, Si6–O11 forms.", "unstable_mode_per_cm": "104i", "that_mode_mostly_changes": ["Si6–O11"], "free_energy_at_25_C_kJ_per_mol": {"ωB97M-V": 1.7, "PBE0-D3(BJ)": 6.6, "r²SCAN-D4": -2.5, "LC-ωPBE-D3(BJ)": 10.2, "ωB97M-V in C-PCM": -1.1}, "energy_without_thermal_terms_by_ωB97M-V_kJ_per_mol": -84.9, "centre": "Si6", "centre's_charge": 2.02, "centre's_neighbours": [{"atoms": "Si6–O5", "group": "O(Si), which leaves", "length_ang": 1.67, "bond_order": 0.66, "charge": -1.02, "hydrogen_bonds_accepted": 0}, {"atoms": "Si6–F7", "group": "F", "length_ang": 1.703, "bond_order": 0.51, "charge": -0.62, "hydrogen_bonds_accepted": 1, "angle_from_the_leaving_atom": 89}, {"atoms": "Si6–F8", "group": "F", "length_ang": 1.638, "bond_order": 0.57, "charge": -0.62, "hydrogen_bonds_accepted": 0, "angle_from_the_leaving_atom": 104}, {"atoms": "Si6–F9", "group": "F", "length_ang": 1.666, "bond_order": 0.56, "charge": -0.62, "hydrogen_bonds_accepted": 0, "angle_from_the_leaving_atom": 155}, {"atoms": "Si6–F10", "group": "F", "length_ang": 1.68, "bond_order": 0.53, "charge": -0.63, "hydrogen_bonds_accepted": 0, "angle_from_the_leaving_atom": 92}, {"atoms": "Si6–O11", "group": "OH₂", "length_ang": 2.783, "bond_order": 0.09, "charge": -0.81, "hydrogen_bonds_accepted": 0, "angle_from_the_leaving_atom": 79}]}, {"point": "intermediate 2", "what": "an adduct", "molecules": "Si₂H₈N₃O₂F₄⁻ + 2 H₂O", "free_energy_at_25_C_kJ_per_mol": {"ωB97M-V": -14.5, "PBE0-D3(BJ)": -9.8, "r²SCAN-D4": -21.2, "LC-ωPBE-D3(BJ)": -9.7, "ωB97M-V in C-PCM": -17.8}, "energy_without_thermal_terms_by_ωB97M-V_kJ_per_mol": -107.4, "centre": "Si6", "centre's_charge": 1.97, "centre's_neighbours": [{"atoms": "Si6–O5", "group": "O(Si), which leaves", "length_ang": 1.728, "bond_order": 0.58, "charge": -1.04, "hydrogen_bonds_accepted": 0}, {"atoms": "Si6–F7", "group": "F", "length_ang": 1.7, "bond_order": 0.5, "charge": -0.65, "hydrogen_bonds_accepted": 0, "angle_from_the_leaving_atom": 92}, {"atoms": "Si6–F8", "group": "F", "length_ang": 1.703, "bond_order": 0.51, "charge": -0.66, "hydrogen_bonds_accepted": 0, "angle_from_the_leaving_atom": 176}, {"atoms": "Si6–F9", "group": "F", "length_ang": 1.689, "bond_order": 0.52, "charge": -0.65, "hydrogen_bonds_accepted": 0, "angle_from_the_leaving_atom": 93}, {"atoms": "Si6–F10", "group": "F", "length_ang": 1.722, "bond_order": 0.48, "charge": -0.63, "hydrogen_bonds_accepted": 1, "angle_from_the_leaving_atom": 90}, {"atoms": "Si6–O11", "group": "OH₂", "length_ang": 1.917, "bond_order": 0.39, "charge": -0.72, "hydrogen_bonds_accepted": 0, "angle_from_the_leaving_atom": 91}]}, {"point": "saddle 2", "what": "Between the two ends of its descents, H24 moves from O11 to N3.", "unstable_mode_per_cm": "913i", "that_mode_mostly_changes": ["N3–H24", "O11–H24"], "free_energy_at_25_C_kJ_per_mol": {"ωB97M-V": -10.7, "PBE0-D3(BJ)": -10.1, "r²SCAN-D4": -23.4, "LC-ωPBE-D3(BJ)": -10.0, "ωB97M-V in C-PCM": -11.9}, "energy_without_thermal_terms_by_ωB97M-V_kJ_per_mol": -96.0, "centre": "Si6", "centre's_charge": 1.96, "centre's_neighbours": [{"atoms": "Si6–O5", "group": "O(Si), which leaves", "length_ang": 1.756, "bond_order": 0.55, "charge": -1.03, "hydrogen_bonds_accepted": 0}, {"atoms": "Si6–F7", "group": "F", "length_ang": 1.706, "bond_order": 0.49, "charge": -0.66, "hydrogen_bonds_accepted": 0, "angle_from_the_leaving_atom": 91}, {"atoms": "Si6–F8", "group": "F", "length_ang": 1.713, "bond_order": 0.5, "charge": -0.66, "hydrogen_bonds_accepted": 0, "angle_from_the_leaving_atom": 179}, {"atoms": "Si6–F9", "group": "F", "length_ang": 1.702, "bond_order": 0.51, "charge": -0.66, "hydrogen_bonds_accepted": 0, "angle_from_the_leaving_atom": 90}, {"atoms": "Si6–F10", "group": "F", "length_ang": 1.732, "bond_order": 0.47, "charge": -0.63, "hydrogen_bonds_accepted": 1, "angle_from_the_leaving_atom": 90}, {"atoms": "Si6–O11", "group": "OH₂", "length_ang": 1.834, "bond_order": 0.47, "charge": -0.81, "hydrogen_bonds_accepted": 0, "angle_from_the_leaving_atom": 92}], "other_changing_bonds": [{"atoms": "N3–H24", "length_ang": 1.294, "bond_order": 0.42}, {"atoms": "O11–H24", "length_ang": 1.213, "bond_order": 0.42}]}, {"point": "intermediate 3", "what": "an adduct", "molecules": "Si₂H₈N₃O₂F₄⁻ + 2 H₂O", "free_energy_at_25_C_kJ_per_mol": {"ωB97M-V": -33.7, "PBE0-D3(BJ)": -20.8, "r²SCAN-D4": -35.1, "LC-ωPBE-D3(BJ)": -29.3, "ωB97M-V in C-PCM": -31.8}, "energy_without_thermal_terms_by_ωB97M-V_kJ_per_mol": -121.9, "centre": "Si6", "centre's_charge": 1.95, "centre's_neighbours": [{"atoms": "Si6–O5", "group": "O(Si), which leaves", "length_ang": 1.78, "bond_order": 0.5, "charge": -1.01, "hydrogen_bonds_accepted": 1}, {"atoms": "Si6–F7", "group": "F", "length_ang": 1.747, "bond_order": 0.46, "charge": -0.65, "hydrogen_bonds_accepted": 0, "angle_from_the_leaving_atom": 91}, {"atoms": "Si6–F8", "group": "F", "length_ang": 1.721, "bond_order": 0.5, "charge": -0.66, "hydrogen_bonds_accepted": 0, "angle_from_the_leaving_atom": 179}, {"atoms": "Si6–F9", "group": "F", "length_ang": 1.72, "bond_order": 0.5, "charge": -0.66, "hydrogen_bonds_accepted": 0, "angle_from_the_leaving_atom": 91}, {"atoms": "Si6–F10", "group": "F", "length_ang": 1.714, "bond_order": 0.49, "charge": -0.67, "hydrogen_bonds_accepted": 0, "angle_from_the_leaving_atom": 90}, {"atoms": "Si6–O11", "group": "OH", "length_ang": 1.765, "bond_order": 0.55, "charge": -0.91, "hydrogen_bonds_accepted": 1, "angle_from_the_leaving_atom": 89}]}, {"point": "saddle 3", "what": "Between the two ends of its descents, Si6–O5 breaks.", "unstable_mode_per_cm": "74i", "that_mode_mostly_changes": ["O5–Si6"], "free_energy_at_25_C_kJ_per_mol": {"ωB97M-V": 16.5, "PBE0-D3(BJ)": 22.2, "r²SCAN-D4": 9.2, "LC-ωPBE-D3(BJ)": 22.3, "ωB97M-V in C-PCM": 22.1}, "energy_without_thermal_terms_by_ωB97M-V_kJ_per_mol": -64.4, "centre": "Si6", "centre's_charge": 2.02, "centre's_neighbours": [{"atoms": "Si6–O5", "group": "O(Si), which leaves", "length_ang": 2.885, "bond_order": 0.07, "charge": -1.04, "hydrogen_bonds_accepted": 2}, {"atoms": "Si6–F7", "group": "F", "length_ang": 1.678, "bond_order": 0.53, "charge": -0.63, "hydrogen_bonds_accepted": 0, "angle_from_the_leaving_atom": 84}, {"atoms": "Si6–F8", "group": "F", "length_ang": 1.656, "bond_order": 0.57, "charge": -0.61, "hydrogen_bonds_accepted": 0, "angle_from_the_leaving_atom": 74}, {"atoms": "Si6–F9", "group": "F", "length_ang": 1.64, "bond_order": 0.58, "charge": -0.62, "hydrogen_bonds_accepted": 0, "angle_from_the_leaving_atom": 176}, {"atoms": "Si6–F10", "group": "F", "length_ang": 1.693, "bond_order": 0.52, "charge": -0.63, "hydrogen_bonds_accepted": 0, "angle_from_the_leaving_atom": 83}, {"atoms": "Si6–O11", "group": "OH", "length_ang": 1.693, "bond_order": 0.66, "charge": -0.9, "hydrogen_bonds_accepted": 1, "angle_from_the_leaving_atom": 78}]}, {"point": "the products' complex", "molecules": "SiHOF₄⁻ + SiH₇N₃O + 2 H₂O", "free_energy_at_25_C_kJ_per_mol": {"ωB97M-V": -17.2, "PBE0-D3(BJ)": -17.7, "r²SCAN-D4": -25.0, "LC-ωPBE-D3(BJ)": -10.7, "ωB97M-V in C-PCM": -15.9}, "energy_without_thermal_terms_by_ωB97M-V_kJ_per_mol": -105.7, "centre": "Si6", "centre's_charge": 2.03, "centre's_neighbours": [{"atoms": "Si6–O5", "group": "OH(Si), which leaves", "length_ang": 4.433, "bond_order": 0, "charge": -0.94, "hydrogen_bonds_accepted": 0}, {"atoms": "Si6–F7", "group": "F", "length_ang": 1.721, "bond_order": 0.49, "charge": -0.63, "hydrogen_bonds_accepted": 1}, {"atoms": "Si6–F8", "group": "F", "length_ang": 1.65, "bond_order": 0.57, "charge": -0.6, "hydrogen_bonds_accepted": 1}, {"atoms": "Si6–F9", "group": "F", "length_ang": 1.689, "bond_order": 0.52, "charge": -0.65, "hydrogen_bonds_accepted": 0}, {"atoms": "Si6–F10", "group": "F", "length_ang": 1.641, "bond_order": 0.59, "charge": -0.61, "hydrogen_bonds_accepted": 0}, {"atoms": "Si6–O11", "group": "OH", "length_ang": 1.641, "bond_order": 0.76, "charge": -0.94, "hydrogen_bonds_accepted": 0}]}], "barrier": {"at_25_C_kJ_per_mol": {"ωB97M-V": 50.1, "PBE0-D3(BJ)": 45.0, "r²SCAN-D4": 44.3, "LC-ωPBE-D3(BJ)": 51.6, "ωB97M-V in C-PCM": 53.9}, "range_over_the_methods_kJ_per_mol": 9.6, "that_range_as_percent_of_ωB97M-V's_barrier": 19, "by_ωB97M-V_it_runs": "from intermediate 3 to saddle 3", "its_parts_by_ωB97M-V_kJ_per_mol": {"energy_in_a_vacuum": 53.9, "the_continuum": 3.6, "zero_point_energy": -3.3, "thermal_enthalpy": 0.2, "minus_T_times_entropy": -4.3}, "the_same_rise_by_the_structures'_B3LYP-D4_kJ_per_mol": 47.7}, "rates": [{"celsius": 25, "barrier_by_ωB97M-V_kJ_per_mol": 50.1, "log10_of_the_rate_per_second_with_1_mol_per_L_of_etchant": {"ωB97M-V": 4.0, "PBE0-D3(BJ)": 4.9, "r²SCAN-D4": 5.0, "LC-ωPBE-D3(BJ)": 3.8, "ωB97M-V in C-PCM": 3.4}}, {"celsius": 80, "barrier_by_ωB97M-V_kJ_per_mol": 50.0, "log10_of_the_rate_per_second_with_1_mol_per_L_of_etchant": {"ωB97M-V": 5.5, "PBE0-D3(BJ)": 6.0, "r²SCAN-D4": 6.3, "LC-ωPBE-D3(BJ)": 5.0, "ωB97M-V in C-PCM": 4.8}}], "another_path": {"mechanism": "associative: the centre takes a new group, and the bond breaks afterwards", "points": ["the reactants' complex", "held point 1", "intermediate 1", "saddle 1", "intermediate 2", {"point": "saddle 4", "what": "Between the two ends of its descents, H14 moves from O13 to O11 and H20 moves from O11 to O5.", "unstable_mode_per_cm": "598i", "that_mode_mostly_changes": ["O5–H20", "O11–H20"], "free_energy_at_25_C_kJ_per_mol": {"ωB97M-V": 24.8, "PBE0-D3(BJ)": 28.3, "r²SCAN-D4": 12.1, "LC-ωPBE-D3(BJ)": 28.1, "ωB97M-V in C-PCM": 21.9}, "energy_without_thermal_terms_by_ωB97M-V_kJ_per_mol": -60.0, "centre": "Si6", "centre's_charge": 1.95, "centre's_neighbours": [{"atoms": "Si6–O5", "group": "O(Si), which leaves", "length_ang": 1.837, "bond_order": 0.46, "charge": -0.94, "hydrogen_bonds_accepted": 1}, {"atoms": "Si6–F7", "group": "F", "length_ang": 1.71, "bond_order": 0.49, "charge": -0.66, "hydrogen_bonds_accepted": 0, "angle_from_the_leaving_atom": 89}, {"atoms": "Si6–F8", "group": "F", "length_ang": 1.713, "bond_order": 0.49, "charge": -0.65, "hydrogen_bonds_accepted": 0, "angle_from_the_leaving_atom": 89}, {"atoms": "Si6–F9", "group": "F", "length_ang": 1.709, "bond_order": 0.51, "charge": -0.65, "hydrogen_bonds_accepted": 0, "angle_from_the_leaving_atom": 179}, {"atoms": "Si6–F10", "group": "F", "length_ang": 1.71, "bond_order": 0.5, "charge": -0.64, "hydrogen_bonds_accepted": 0, "angle_from_the_leaving_atom": 90}, {"atoms": "Si6–O13", "group": "OH", "length_ang": 1.782, "bond_order": 0.54, "charge": -0.9, "hydrogen_bonds_accepted": 1, "angle_from_the_leaving_atom": 89}], "other_changing_bonds": [{"atoms": "O5–H20", "length_ang": 1.286, "bond_order": 0.35}, {"atoms": "O11–H14", "length_ang": 1.023, "bond_order": 0.66}, {"atoms": "O11–H20", "length_ang": 1.153, "bond_order": 0.48}, {"atoms": "O13–H14", "length_ang": 1.582, "bond_order": 0.17}]}, {"point": "intermediate 4", "what": "an adduct", "molecules": "Si₂H₈N₃O₂F₄⁻ + 2 H₂O", "free_energy_at_25_C_kJ_per_mol": {"ωB97M-V": 0.8, "PBE0-D3(BJ)": 12.3, "r²SCAN-D4": -1.4, "LC-ωPBE-D3(BJ)": 9.4, "ωB97M-V in C-PCM": -1.2}, "energy_without_thermal_terms_by_ωB97M-V_kJ_per_mol": -90.9, "centre": "Si6", "centre's_charge": 1.97, "centre's_neighbours": [{"atoms": "Si6–O5", "group": "OH(Si), which leaves", "length_ang": 1.971, "bond_order": 0.34, "charge": -0.83, "hydrogen_bonds_accepted": 0}, {"atoms": "Si6–F7", "group": "F", "length_ang": 1.692, "bond_order": 0.5, "charge": -0.64, "hydrogen_bonds_accepted": 0, "angle_from_the_leaving_atom": 87}, {"atoms": "Si6–F8", "group": "F", "length_ang": 1.688, "bond_order": 0.53, "charge": -0.65, "hydrogen_bonds_accepted": 0, "angle_from_the_leaving_atom": 176}, {"atoms": "Si6–F9", "group": "F", "length_ang": 1.7, "bond_order": 0.51, "charge": -0.64, "hydrogen_bonds_accepted": 0, "angle_from_the_leaving_atom": 85}, {"atoms": "Si6–F10", "group": "F", "length_ang": 1.697, "bond_order": 0.51, "charge": -0.65, "hydrogen_bonds_accepted": 0, "angle_from_the_leaving_atom": 86}, {"atoms": "Si6–O11", "group": "OH", "length_ang": 1.739, "bond_order": 0.58, "charge": -0.91, "hydrogen_bonds_accepted": 1, "angle_from_the_leaving_atom": 89}]}, {"point": "saddle 5", "what": "Between the two ends of its descents, Si6–O5 breaks.", "unstable_mode_per_cm": "51i", "that_mode_mostly_changes": ["O5–Si6"], "free_energy_at_25_C_kJ_per_mol": {"ωB97M-V": 4.8, "PBE0-D3(BJ)": 11.8, "r²SCAN-D4": 0.9, "LC-ωPBE-D3(BJ)": 14.3, "ωB97M-V in C-PCM": 2.5}, "energy_without_thermal_terms_by_ωB97M-V_kJ_per_mol": -83.1, "centre": "Si6", "centre's_charge": 2.02, "centre's_neighbours": [{"atoms": "Si6–O5", "group": "OH(Si), which leaves", "length_ang": 2.754, "bond_order": 0.08, "charge": -0.9, "hydrogen_bonds_accepted": 0}, {"atoms": "Si6–F7", "group": "F", "length_ang": 1.671, "bond_order": 0.54, "charge": -0.64, "hydrogen_bonds_accepted": 0, "angle_from_the_leaving_atom": 81}, {"atoms": "Si6–F8", "group": "F", "length_ang": 1.665, "bond_order": 0.56, "charge": -0.61, "hydrogen_bonds_accepted": 0, "angle_from_the_leaving_atom": 75}, {"atoms": "Si6–F9", "group": "F", "length_ang": 1.639, "bond_order": 0.58, "charge": -0.62, "hydrogen_bonds_accepted": 0, "angle_from_the_leaving_atom": 175}, {"atoms": "Si6–F10", "group": "F", "length_ang": 1.689, "bond_order": 0.52, "charge": -0.63, "hydrogen_bonds_accepted": 0, "angle_from_the_leaving_atom": 84}, {"atoms": "Si6–O11", "group": "OH", "length_ang": 1.698, "bond_order": 0.66, "charge": -0.9, "hydrogen_bonds_accepted": 1, "angle_from_the_leaving_atom": 80}]}, "the products' complex"], "barrier_at_25_C_kJ_per_mol": {"ωB97M-V": 58.5, "PBE0-D3(BJ)": 51.0, "r²SCAN-D4": 47.2, "LC-ωPBE-D3(BJ)": 57.4, "ωB97M-V in C-PCM": 53.7}}, "ways_into_side_wells": [{"from": "intermediate 4", "to": "intermediate 3", "point": "saddle 6", "what": "Between the two ends of its descents, H16 moves from O13 to O12, H17 moves from O12 to N3 and H23 moves from O5 to O13.", "unstable_mode_per_cm": "712i", "that_mode_mostly_changes": ["O12–H16", "O13–H16"], "free_energy_at_25_C_kJ_per_mol": {"ωB97M-V": 30.1, "PBE0-D3(BJ)": 34.1, "r²SCAN-D4": 15.4, "LC-ωPBE-D3(BJ)": 31.2, "ωB97M-V in C-PCM": 38.5}, "energy_without_thermal_terms_by_ωB97M-V_kJ_per_mol": -47.9, "centre": "Si6", "centre's_charge": 1.94, "centre's_neighbours": [{"atoms": "Si6–O5", "group": "O(Si), which leaves", "length_ang": 1.808, "bond_order": 0.48, "charge": -1.0, "hydrogen_bonds_accepted": 1}, {"atoms": "Si6–F7", "group": "F", "length_ang": 1.711, "bond_order": 0.5, "charge": -0.66, "hydrogen_bonds_accepted": 0, "angle_from_the_leaving_atom": 179}, {"atoms": "Si6–F8", "group": "F", "length_ang": 1.727, "bond_order": 0.49, "charge": -0.66, "hydrogen_bonds_accepted": 0, "angle_from_the_leaving_atom": 90}, {"atoms": "Si6–F9", "group": "F", "length_ang": 1.733, "bond_order": 0.47, "charge": -0.65, "hydrogen_bonds_accepted": 0, "angle_from_the_leaving_atom": 90}, {"atoms": "Si6–F10", "group": "F", "length_ang": 1.726, "bond_order": 0.48, "charge": -0.67, "hydrogen_bonds_accepted": 0, "angle_from_the_leaving_atom": 89}, {"atoms": "Si6–O11", "group": "OH", "length_ang": 1.751, "bond_order": 0.59, "charge": -0.98, "hydrogen_bonds_accepted": 0, "angle_from_the_leaving_atom": 92}], "other_changing_bonds": [{"atoms": "N3–H17", "length_ang": 1.589, "bond_order": 0.22}, {"atoms": "O5–H23", "length_ang": 1.519, "bond_order": 0.18}, {"atoms": "O12–H16", "length_ang": 1.237, "bond_order": 0.4}, {"atoms": "O12–H17", "length_ang": 1.054, "bond_order": 0.62}, {"atoms": "O13–H16", "length_ang": 1.187, "bond_order": 0.44}, {"atoms": "O13–H23", "length_ang": 1.037, "bond_order": 0.64}]}], "net_reaction": {"about": "That bond's reaction with the neutral reagent, between separate molecules in the continuum with no explicit water, each at 1 mol/L but for water, which is pure. Against eight measured equilibria, ωB97M-V's net reactions are 28 kJ/mol (109%) too favourable for the four in which HF replaces a borate's OH, and 6 (47%) off on average for the rest. Against the NBS tables (Wagman et al., J. Phys. Chem. Ref. Data 11, Suppl. 2, 1982), ωB97M-V in SMD hydrates a lone HF 14 kJ/mol (43%) too weakly, and a water 4 kJ/mol (16%) too strongly, which by itself makes the side with HF too high.", "smiles": "F + N[Si](N)(N)O[Si](F)(F)F >> F[Si](F)(F)F + N[Si](N)(N)O", "free_energy_at_25_C_kJ_per_mol": {"ωB97M-V": -1.8, "PBE0-D3(BJ)": -0.1, "r²SCAN-D4": -5.2, "LC-ωPBE-D3(BJ)": 2.9, "CCSD(T)": -3.9, "ωB97M-V in C-PCM": 0.9}, "energy_without_thermal_terms_by_ωB97M-V_kJ_per_mol": 5.8}, "starts_in_the_search": 9809, "series": ["SiF₃ bound to another Si through O, in which what changes is the group that leaves", "SiF₃–OSi(NH₂)₃ with each etchant"], "structures_ang": {"the separate cluster": ["N -1.439 -0.045 1.647", "Si -0.482 -0.443 0.292", "N -1.521 -1.065 -0.890", "N 0.865 -1.498 0.346", "O 0.237 1.044 -0.050", "Si 1.352 1.809 -0.855", "F 0.982 3.342 -1.035", "F 1.585 1.226 -2.314", "F 2.766 1.776 -0.133", "H -2.011 -0.763 2.087", "H -1.089 0.612 2.341", "H -1.176 -1.535 -1.723", "H -2.473 -0.728 -1.004", "H 0.706 -2.501 0.424", "H 1.698 -1.232 0.868"], "the reactants' complex": ["N -1.642 0.405 0.226", "Si -0.926 -0.315 -1.134", "N -0.327 -1.853 -0.634", "N -1.971 -0.123 -2.468", "O 0.462 0.448 -1.653", "Si 1.760 1.316 -1.776", "F 2.850 1.048 -0.656", "F 1.485 2.879 -1.821", "F 2.500 0.993 -3.150", "F 1.342 0.441 2.787", "O 1.900 -1.599 1.220", "O 0.524 2.244 1.071", "O -1.039 -0.546 3.068", "H -1.543 0.010 1.167", "H -2.480 0.974 0.131", "H 0.888 1.596 1.732", "H -0.999 -2.482 -0.194", "H -1.605 -0.182 -3.416", "H -2.920 -0.489 -2.424", "H 1.714 -0.821 1.807", "H 0.215 -2.380 -1.320", "H -0.269 1.780 0.732", "H -0.110 -0.180 2.996", "H 1.118 -1.657 0.625", "H -0.926 -1.507 3.084"], "held point 1": ["N -0.141 2.371 -0.060", "Si 0.059 1.227 -1.333", "N 0.932 1.554 -2.758", "N -1.505 0.711 -1.771", "O 0.959 0.031 -0.607", "Si 1.942 -0.749 0.334", "F 1.894 -0.286 1.850", "F 1.729 -2.318 0.287", "F 3.454 -0.527 -0.116", "F -0.922 -1.578 1.698", "O -1.507 0.940 2.088", "O 0.455 -3.063 3.288", "O -1.683 -2.080 -0.739", "H 0.698 2.674 0.437", "H -0.719 3.188 -0.259", "H 0.574 2.229 -3.432", "H 1.950 1.559 -2.746", "H -1.739 0.548 -2.748", "H -2.319 1.015 -1.239", "H -1.056 1.433 1.365", "H -1.268 -0.014 1.936", "H -0.060 -2.485 2.653", "H 1.278 -3.268 2.822", "H -1.618 -1.192 -1.150", "H -1.386 -1.921 0.198"], "intermediate 1": ["N -1.003 1.846 -0.536", "Si 0.369 0.797 -0.685", "N 0.165 0.012 -2.179", "N 1.968 1.455 -0.710", "O 0.298 -0.089 0.694", "Si 0.542 -1.525 1.432", "F 1.469 -2.170 0.150", "F 1.838 -1.717 2.413", "F -0.362 -1.042 2.799", "F -0.519 -2.754 1.219", "O -3.021 -0.219 2.487", "O -3.263 0.202 -0.267", "O 3.670 -0.835 -0.968", "H -1.142 2.520 -1.289", "H -1.100 2.333 0.356", "H 0.904 -0.568 -2.568", "H -0.753 -0.311 -2.477", "H 2.181 2.109 -1.464", "H 2.316 1.844 0.168", "H -2.095 -0.500 2.614", "H -3.111 -0.098 1.514", "H -2.469 0.783 -0.434", "H -3.082 -0.612 -0.760", "H 3.156 0.011 -0.929", "H 3.042 -1.472 -0.581"], "saddle 1": ["N -1.811 -0.749 -0.959", "Si -1.118 0.742 -0.374", "N 0.006 1.211 -1.596", "N -2.152 2.071 -0.060", "O -0.414 0.307 1.026", "Si 0.669 0.752 2.217", "F 1.036 -0.895 2.445", "F -0.255 0.908 3.561", "F 2.183 1.065 2.838", "F 0.613 2.363 1.741", "O 2.341 0.615 -0.004", "O 0.210 -2.523 -1.668", "O 2.159 -2.196 0.244", "H -2.396 -0.661 -1.792", "H -2.342 -1.274 -0.262", "H 2.405 -0.364 -0.039", "H 0.124 0.623 -2.419", "H -2.738 2.445 -0.804", "H -2.631 2.130 0.836", "H 1.615 0.834 -0.635", "H 0.082 2.194 -1.849", "H -0.186 -3.407 -1.671", "H 1.441 -2.356 -0.417", "H -0.537 -1.903 -1.420", "H 1.696 -1.932 1.061"], "intermediate 2": ["N -2.284 0.288 -0.049", "Si -1.012 -0.172 -1.136", "N -0.519 -1.754 -0.549", "N -1.498 -0.124 -2.777", "O 0.235 0.839 -0.983", "Si 1.917 0.869 -0.591", "F 2.288 -0.199 -1.861", "F 3.549 0.841 -0.104", "F 2.192 2.241 -1.536", "F 1.581 1.816 0.808", "O 1.711 -0.701 0.491", "O 0.996 -0.424 3.068", "O -0.798 1.398 2.115", "H -2.936 -0.445 0.234", "H -2.826 1.113 -0.309", "H 0.609 -1.258 3.375", "H -1.107 -2.193 0.161", "H -0.794 -0.033 -3.506", "H -2.282 -0.689 -3.100", "H 1.535 -0.559 1.464", "H -0.305 -2.452 -1.262", "H 0.226 0.164 2.858", "H -1.373 0.975 1.425", "H 0.913 -1.244 0.158", "H -0.017 1.700 1.606"], "saddle 2": ["N -2.269 0.308 -0.072", "Si -0.994 -0.118 -1.159", "N -0.403 -1.676 -0.484", "N -1.516 -0.201 -2.777", "O 0.260 0.874 -1.050", "Si 1.948 0.838 -0.567", "F 2.339 -0.191 -1.871", "F 3.585 0.832 -0.063", "F 2.255 2.229 -1.497", "F 1.576 1.815 0.814", "O 1.686 -0.675 0.437", "O 0.915 -0.472 3.114", "O -0.789 1.431 2.112", "H -2.885 -0.443 0.243", "H -2.847 1.108 -0.337", "H 0.478 -1.309 3.331", "H -0.994 -2.109 0.230", "H -0.841 -0.225 -3.539", "H -2.373 -0.690 -3.027", "H 1.534 -0.533 1.400", "H -0.199 -2.394 -1.184", "H 0.183 0.147 2.867", "H -1.362 1.019 1.416", "H 0.706 -1.274 0.048", "H 0.010 1.708 1.614"], "intermediate 3": ["N -2.656 -0.147 0.154", "Si -1.222 0.100 -0.717", "N -0.609 -1.636 -0.908", "N -1.571 0.817 -2.203", "O 0.014 0.808 0.025", "Si 1.713 1.091 -0.424", "F 1.622 -0.151 -1.649", "F 3.360 1.352 -0.848", "F 1.232 2.216 -1.632", "F 1.794 2.375 0.709", "O 2.201 -0.095 0.788", "O 0.556 -1.977 1.680", "O -0.439 0.749 2.748", "H -2.678 -0.756 0.970", "H -3.327 0.613 0.252", "H -0.003 -1.446 2.272", "H -1.270 -2.293 -1.334", "H -0.851 1.326 -2.709", "H -2.352 0.537 -2.791", "H 3.145 -0.292 0.733", "H 0.248 -1.603 -1.477", "H -0.313 -2.002 0.025", "H -0.220 0.818 1.787", "H 1.224 -1.306 1.351", "H 0.404 0.900 3.200"], "saddle 3": ["N -1.648 -2.416 -0.548", "Si -0.858 -0.900 -0.657", "N 0.821 -1.424 -1.303", "N -1.673 -0.019 -1.865", "O -0.476 -0.044 0.617", "Si 1.310 2.130 -0.022", "F 0.684 1.976 -1.572", "F -0.114 2.844 0.431", "F 2.246 3.441 -0.332", "F 1.707 2.021 1.620", "O 2.281 0.783 -0.352", "O -2.323 1.074 2.121", "O 1.245 -0.763 2.478", "H -1.247 -3.156 0.025", "H -2.664 -2.430 -0.473", "H -2.821 0.337 2.503", "H 0.830 -1.647 -2.303", "H -1.379 0.938 -2.047", "H -2.008 -0.473 -2.712", "H 2.738 0.440 0.430", "H 1.488 -0.642 -1.123", "H 1.198 -2.246 -0.815", "H 0.582 -0.537 1.759", "H -1.629 0.637 1.537", "H 1.712 0.077 2.602"], "the products' complex": ["N -2.557 -0.052 2.336", "Si -1.423 0.362 1.125", "N 0.150 0.110 1.799", "N -1.349 1.965 0.454", "O -1.824 -0.631 -0.123", "Si 2.397 -1.783 -0.839", "F 2.414 -0.073 -0.645", "F 1.853 -1.551 -2.380", "F 2.468 -3.443 -1.138", "F 4.022 -1.768 -0.618", "O 1.344 -2.007 0.399", "O -0.694 -0.185 -2.572", "O 0.701 1.933 -1.494", "H -3.531 -0.214 2.087", "H -2.487 0.365 3.262", "H 0.025 -0.829 -2.684", "H 0.208 -0.300 2.730", "H -2.152 2.255 -0.108", "H -1.127 2.719 1.106", "H 0.973 -1.200 0.850", "H 0.834 0.861 1.713", "H -0.215 0.645 -2.324", "H 0.021 2.004 -0.771", "H -1.414 -0.482 -1.012", "H 1.361 1.299 -1.151"], "saddle 4": ["N -1.470 0.857 -2.200", "Si -0.107 0.708 -1.185", "N 1.279 0.732 -2.181", "N 0.252 1.910 0.027", "O -0.305 -0.701 -0.322", "Si -1.693 -1.308 0.717", "F -1.266 -2.907 0.286", "F -2.108 0.315 1.075", "F -2.971 -1.883 1.694", "F -2.740 -1.246 -0.633", "O 1.623 -1.463 0.914", "O 2.539 0.984 1.327", "O -0.582 -1.359 2.109", "H 0.922 -1.545 1.655", "H -1.617 1.698 -2.752", "H 1.300 0.210 -3.053", "H 2.211 0.829 -1.786", "H -0.443 1.952 0.775", "H 0.418 2.857 -0.315", "H 0.800 -1.124 0.181", "H 2.120 -0.611 1.116", "H 3.315 1.248 0.809", "H 1.753 1.401 0.861", "H -2.345 0.437 -1.891", "H -0.886 -1.993 2.772"], "intermediate 4": ["N -2.760 -0.085 0.097", "Si -1.308 -0.044 -0.782", "N -0.819 -1.697 -0.895", "N -1.509 0.934 -2.160", "O -0.042 0.737 0.043", "Si 1.814 1.080 -0.523", "F 1.598 -0.164 -1.649", "F 3.367 1.462 -1.065", "F 1.127 2.172 -1.630", "F 1.823 2.296 0.662", "O 2.360 -0.098 0.635", "O 0.721 -2.075 1.518", "O -0.302 0.223 2.628", "H -2.904 -0.742 0.860", "H -3.330 0.750 0.207", "H 0.038 -0.690 2.453", "H -1.534 -2.371 -1.167", "H -0.703 1.461 -2.493", "H -2.109 0.630 -2.923", "H 2.699 0.322 1.437", "H 0.030 -1.866 -1.435", "H 0.082 -2.101 0.764", "H -0.109 0.653 1.042", "H 1.399 -1.429 1.188", "H 0.371 0.641 3.187"], "saddle 5": ["N -0.619 -1.550 0.383", "Si 0.899 -0.835 0.852", "N 0.962 -1.093 2.538", "N 2.376 -1.393 0.196", "O 0.839 0.722 0.290", "Si 0.597 1.082 -2.429", "F 1.050 2.632 -2.000", "F 2.177 0.607 -2.201", "F 0.590 1.300 -4.053", "F 0.187 -0.556 -2.442", "O -0.982 1.466 -1.937", "O -2.727 -0.076 1.469", "O -1.424 2.248 0.670", "H -0.816 -1.476 -0.616", "H -0.759 -2.521 0.666", "H 1.797 -0.858 3.070", "H 0.126 -1.019 3.113", "H 2.635 -1.076 -0.736", "H 2.675 -2.352 0.357", "H -1.399 2.117 -0.306", "H -1.581 0.707 -1.988", "H -1.983 -0.648 1.117", "H -2.710 -0.205 2.429", "H 0.069 1.276 0.559", "H -1.980 1.503 1.000"], "saddle 6": ["N 2.270 0.604 0.840", "Si 1.192 -0.141 -0.260", "N 0.678 1.209 -1.273", "N 2.055 -1.445 -0.954", "O -0.202 -0.696 0.403", "Si -1.591 -1.584 -0.340", "F -2.925 -2.401 -1.033", "F -2.290 -0.077 -0.815", "F -0.768 -1.602 -1.864", "F -2.434 -1.428 1.159", "O -0.914 -3.133 0.117", "O -0.638 2.822 0.343", "O -1.157 1.090 1.946", "H 2.053 1.516 1.236", "H 2.792 0.039 1.505", "H -0.950 2.003 1.217", "H -0.079 2.253 -0.345", "H 1.544 -2.080 -1.563", "H 2.998 -1.286 -1.303", "H -0.079 -3.006 0.585", "H 1.428 1.682 -1.781", "H -0.038 0.942 -1.952", "H -0.795 0.289 1.396", "H -0.034 3.483 0.721", "H -2.115 0.946 2.016"]}, "run_times": ["search by a learned potential (OrbMol-v2) plus a model of solvation (25 atoms): 922 s on 32 vCPUs (AMD EPYC).", "convergence of saddles, with the descents to their ends, by B3LYP-D4 in C-PCM water, in PySCF, 7 runs (25 atoms): 478 to 818 s each on 8 vCPUs (AMD EPYC, Intel Xeon).", "relaxation of the lowest candidates by B3LYP-D4 in C-PCM water, in PySCF, 8 runs (15 to 25 atoms): 43 to 678 s each on 8 vCPUs (AMD EPYC, Intel Xeon).", "vibrations by B3LYP-D4 in C-PCM water, in PySCF, 14 runs (15 to 25 atoms): 196 to 1,594 s each on 16 vCPUs (AMD EPYC, Intel Xeon).", "def2-TZVPD single points in PySCF, in four functionals in SMD water, and in ωB97M-V also in C-PCM and a vacuum, 18 runs (2 to 25 atoms): 11 to 1,670 s each on 4 vCPUs (AMD EPYC, Intel Xeon).", "search by a learned potential (OrbMol-v2) plus a model of solvation, 4 runs (10 to 15 atoms): 97 to 182 s each on 16 vCPUs (AMD EPYC, Intel Xeon).", "relaxation of the lowest candidates by B3LYP-D4 in C-PCM water, in PySCF, 4 runs (2 to 12 atoms): 12 to 149 s each on 4 vCPUs (AMD EPYC, Intel Xeon).", "vibrations by B3LYP-D4 in C-PCM water, in PySCF, 4 runs (2 to 12 atoms): 7 to 191 s each on 4 vCPUs (AMD EPYC, Intel Xeon).", "search by a learned potential (OrbMol-v2) plus a model of solvation, 2 runs (2 to 5 atoms): 11 to 22 s each on 4 vCPUs (AMD EPYC, Intel Xeon)."]}